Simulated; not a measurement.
{"material": "amorphous SiO₂/largely crystalline HfO₂ with an oxide layer of 50% Ge and 50% Rb, at 3.6×10¹⁴ cations/cm²", "family": "thinner and thicker dipole layers between amorphous silica and largely crystalline hafnia", "design": {"dopant": "Rb", "codopant": "Ge", "share": 50, "cations": 4}, "added_cations_1e14_per_cm2": {"Ge": 1.81, "Rb": 1.81}, "method": "Learned potentials made this structure. NEP89 quenched the two films, and PET-MAD relaxed them, and then, with every mass set to 25 u, melted the middle of the stack at 5000 K, held it at 3200 K for 4.5 ps, cooled it to 1400 K in 9 ps and then to 100 K, and relaxed it. r²SCAN at 500 eV (PAW, Γ point, dipole correction) then relaxed it for up to 12 steps, towards 0.12 eV/Å. Atoms tagged 0 stayed where the potentials put them, and those tagged 2 moved as one body. The undoped stacks' and crystalline oxides' values were calculated beforehand in the DFT code, with the same PAW files. A threshold shift is the vacuum step of a blank, which is the same stack with a layer of HfO₂, less this stack's. The blank's layer has as many cations as this one. What HSE06 adds to the blank is taken from a blank with eight. No cell was tested for whether bonds still join the silica to the hafnia.", "check_against_measurements": "At this dose the method failed its check. With La, Al and Y, mean shifts from the blank were 0.165 V off, where predicting no shift gives 0.166, though the three came out in the measured order. From the stack with no layer, which wasn't the check's zero, they were 0.05 V off. The measured values were interpolated or scaled from other doses, and the other elements and quantities are unchecked at this one. No measured shift was compared for Ge. No measured shift was compared for Rb.", "limits": "There is no silicon channel, gate metal or fixed charge, and the layer was put at the interface by hand. The potentials have no explicit long-range electrostatics. PET-MAD's energies favour large dipoles more than r²SCAN's do, so it probably exaggerates differences between layers. The slab's free faces can set its gap. The melt's height is fixed by an assumed volume for each oxide, which the added thickness mostly repeats.", "note": "This is one small glass. Its step scatters from glass to glass by 0.6 to 1.2 V, depending on the layer, so only the mean of many is a prediction. A state's shares are as the DFT code divides it among the atoms, and another division would give other shares.", "zero_of_the_shifts": "The blank only adds HfO₂ to HfO₂, which should shift nothing, yet its vacuum step lies 0.21 ± 0.05 V from that of the stack with no layer, for an unknown cause. So the zero of these shifts is unsure by about that much, and those from the blank were mostly more negative than the measured ones.", "threshold_shift_of_all_cells_V": {"mean": -0.811, "standard_error": 0.086, "cells": 125, "mean_from_the_stack_with_no_layer": -0.596}, "r2SCAN": {"vacuum_step_hafnia_less_silica_eV": -0.348, "slab_gap_eV": 3.499, "highest_filled_state_shares": {"Si": 0.0, "O": 0.92, "Hf": 0.07, "Ge": 0.0, "Rb": 0.0}, "lowest_empty_state_shares": {"Si": 0.12, "O": 0.65, "Hf": 0.11, "Ge": 0.09, "Rb": 0.02}, "threshold_shift_V": -1.591, "largest_force_left_eV_per_angstrom": 0.099, "dopants": {"Ge": {"effective_coordination_number": 3.92, "oxygen_bond_angstrom": 1.763, "share_of_its_oxygens_on_Si": 0.25, "share_of_its_oxygens_on_Hf": 0.75}, "Rb": {"effective_coordination_number": 6.46, "oxygen_bond_angstrom": 2.951, "share_of_its_oxygens_on_Si": 0.5, "share_of_its_oxygens_on_Hf": 0.5}}, "Si_O_Si_bridges": 47, "oxygens_on_one_Si": 2, "O_O_bonds": 0}, "structure_from_the_learned_potentials": {"cell_angstrom": [10.5, 10.5, 28.0], "elements": "Si O O Si O O O O O O O O O O Si O O O O Si O Si O Si O O O Si O O Si O Si Si O O O O O Si O O Si Si Si Si Si O O O O O O Si Si O O O Si Si Si Si O O O O O O Si Si O O O O O Hf O O Hf Hf O O O Hf Hf O Hf O Hf O O Hf O O O O O O O O O O Hf Hf O Hf O Hf Hf Hf O O Hf O O O O O O O O Hf O O O O O O Hf O O Hf O Hf Hf O Hf O Hf Hf Hf O O O Ge O Rb O O O Rb Ge O", "tags": "011000001100101101111111010100100110011011101011111001101100001100000110122221121212221222111222221221211121111121112211121121211222111122212122111111111", "positions_angstrom": [[5.218, 5.362, 7.987], [1.455, 6.231, 11.54], [8.129, 3.902, 9.301], [4.324, 3.213, 6.098], [1.137, 1.319, 5.914], [6.629, 0.207, 6.116], [0.399, 10.289, 8.068], [4.559, 6.758, 7.428], [2.598, 4.58, 9.749], [4.011, 0.025, 10.804], [2.836, 3.386, 5.456], [2.194, 7.564, 6.644], [0.902, 8.148, 9.867], [7.838, 1.337, 8.234], [1.617, 3.355, 9.287], [9.629, 6.129, 10.07], [4.456, 1.588, 6.227], [9.132, 9.309, 9.862], [5.153, 8.062, 12.755], [9.251, 1.562, 11.999], [5.405, 5.218, 9.552], [4.516, 9.726, 9.461], [3.93, 8.223, 15.384], [6.442, 2.542, 11.882], [0.028, 6.51, 5.496], [9.502, 10.48, 12.299], [10.154, 7.907, 7.649], [0.234, 7.04, 10.862], [5.563, 3.87, 5.222], [4.366, 4.037, 7.521], [1.625, 2.388, 11.956], [4.326, 9.26, 6.275], [7.028, 4.199, 5.924], [9.435, 4.846, 9.091], [9.897, 7.895, 11.967], [3.38, 8.829, 8.64], [7.637, 2.713, 6.132], [6.609, 6.582, 11.32], [5.119, 1.844, 12.414], [1.472, 2.885, 6.192], [4.061, 5.631, 11.701], [7.444, 9.023, 11.87], [6.163, 8.119, 11.508], [0.607, 7.782, 6.326], [2.594, 5.102, 11.284], [0.201, 0.11, 6.447], [8.99, 9.166, 11.495], [6.232, 4.136, 11.941], [0.106, 2.277, 12.529], [7.851, 2.126, 12.627], [2.517, 1.228, 12.608], [1.792, 2.91, 7.784], [9.182, 0.542, 6.135], [5.582, 5.363, 11.136], [7.938, 2.293, 9.501], [9.522, 5.233, 7.545], [6.567, 2.103, 10.327], [1.774, 2.148, 10.349], [10.381, 8.952, 8.881], [7.81, 1.194, 6.632], [5.103, 0.162, 6.668], [3.623, 8.076, 7.214], [0.136, 3.887, 9.514], [9.162, 1.737, 10.4], [5.194, 0.178, 8.276], [0.514, 9.245, 5.611], [6.644, 5.122, 7.219], [0.252, 3.848, 5.719], [9.777, 5.136, 5.958], [4.024, 0.667, 12.329], [2.189, 3.876, 12.268], [8.309, 4.967, 5.236], [3.679, 3.129, 15.128], [5.432, 8.51, 20.953], [5.434, 5.791, 20.769], [1.936, 7.046, 22.351], [1.935, 5.792, 20.769], [7.262, 2.086, 19.029], [9.071, 5.998, 18.78], [5.43, 1.79, 22.342], [7.19, 10.005, 18.969], [3.68, 0.497, 22.707], [3.72, 9.855, 19.104], [7.181, 9.628, 21.239], [0.183, 4.383, 21.256], [1.93, 3.265, 20.96], [3.885, 8.695, 17.363], [7.179, 2.938, 22.776], [8.929, 1.79, 22.345], [8.932, 3.269, 20.964], [0.25, 1.89, 18.843], [3.934, 3.253, 16.913], [9.657, 7.567, 15.514], [7.181, 8.192, 22.773], [1.926, 0.542, 20.756], [8.936, 5.797, 20.775], [8.929, 0.543, 20.756], [1.934, 8.512, 20.952], [3.428, 6.995, 18.311], [0.18, 2.937, 22.778], [5.43, 0.54, 20.755], [4.27, 10.291, 13.648], [3.682, 4.38, 21.249], [1.874, 0.616, 18.492], [0.092, 4.556, 18.988], [5.244, 5.916, 18.645], [3.684, 8.194, 22.772], [1.853, 5.742, 18.617], [7.251, 3.448, 17.532], [0.38, 3.136, 17.107], [7.198, 4.905, 19.089], [8.512, 7.691, 17.968], [5.433, 7.044, 22.352], [2.105, 4.234, 17.288], [1.875, 9.384, 17.221], [1.492, 1.599, 16.696], [7.179, 0.496, 22.712], [3.686, 5.749, 22.724], [5.382, 10.082, 17.079], [9.042, 10.02, 17.004], [6.684, 8.921, 15.066], [3.683, 9.629, 21.235], [3.604, 1.768, 18.401], [3.707, 4.658, 19.187], [7.183, 5.749, 22.729], [5.567, 8.65, 10.091], [8.933, 8.515, 20.961], [0.098, 9.874, 19.081], [8.98, 0.855, 18.612], [5.433, 3.264, 20.957], [0.19, 5.75, 22.732], [1.929, 1.79, 22.344], [0.14, 4.377, 15.319], [5.472, 0.872, 18.622], [7.193, 8.986, 17.038], [8.756, 5.13, 16.95], [0.184, 9.631, 21.237], [0.178, 0.496, 22.712], [8.935, 7.047, 22.357], [10.477, 8.451, 17.502], [7.182, 4.383, 21.254], [8.912, 2.379, 17.06], [3.68, 2.938, 22.773], [0.187, 8.193, 22.771], [10.059, 5.912, 15.859], [0.267, 7.168, 19.09], [2.801, 5.637, 14.582], [5.789, 2.194, 17.031], [0.96, 6.567, 16.86], [5.49, 4.706, 17.092], [1.037, 10.337, 14.579], [5.125, 8.9, 14.31], [5.791, 7.625, 17.736]]}, "structure_after_r2SCAN": {"cell_angstrom": [10.5, 10.5, 28.0], "elements": "Si O O Si O O O O O O O O O O Si O O O O Si O Si O Si O O O Si O O Si O Si Si O O O O O Si O O Si Si Si Si Si O O O O O O Si Si O O O Si Si Si Si O O O O O O Si Si O O O O O Hf O O Hf Hf O O O Hf Hf O Hf O Hf O O Hf O O O O O O O O O O Hf Hf O Hf O Hf Hf Hf O O Hf O O O O O O O O Hf O O O O O O Hf O O Hf O Hf Hf O Hf O Hf Hf Hf O O O Ge O Rb O O O Rb Ge O", "tags": "011000001100101101111111010100100110011011101011111001101100001100000110122221121212221222111222221221211121111121112211121121211222111122212122111111111", "positions_angstrom": [[5.218, 5.362, 7.987], [1.424, 6.234, 11.541], [8.107, 3.899, 9.298], [4.324, 3.213, 6.098], [1.137, 1.319, 5.914], [6.629, 0.207, 6.116], [0.399, 10.289, 8.068], [4.559, 6.758, 7.428], [2.57, 4.604, 9.73], [4.028, 0.006, 10.799], [2.836, 3.386, 5.456], [2.194, 7.564, 6.644], [0.897, 8.149, 9.867], [7.838, 1.337, 8.234], [1.601, 3.366, 9.283], [9.608, 6.134, 10.056], [4.456, 1.588, 6.227], [9.117, 9.292, 9.855], [4.978, 8.078, 12.642], [9.239, 1.558, 11.997], [5.416, 5.229, 9.551], [4.529, 9.712, 9.458], [3.454, 8.094, 15.239], [6.421, 2.504, 11.888], [0.028, 6.51, 5.496], [9.47, 10.472, 12.282], [10.154, 7.907, 7.649], [0.208, 7.044, 10.857], [5.563, 3.87, 5.222], [4.366, 4.037, 7.521], [1.608, 2.39, 11.94], [4.326, 9.26, 6.275], [7.028, 4.199, 5.924], [9.415, 4.841, 9.09], [9.869, 7.894, 11.962], [3.38, 8.829, 8.64], [7.637, 2.713, 6.132], [6.578, 6.566, 11.376], [5.144, 1.753, 12.465], [1.472, 2.885, 6.192], [4.035, 5.63, 11.682], [7.4, 9.006, 11.876], [6.11, 8.107, 11.509], [0.607, 7.782, 6.326], [2.571, 5.114, 11.272], [0.201, 0.11, 6.447], [8.945, 9.154, 11.492], [6.17, 4.095, 11.934], [0.092, 2.277, 12.512], [7.843, 2.126, 12.622], [2.501, 1.224, 12.547], [1.792, 2.91, 7.784], [9.182, 0.542, 6.135], [5.557, 5.351, 11.146], [7.919, 2.288, 9.508], [9.522, 5.233, 7.545], [6.549, 2.078, 10.328], [1.759, 2.155, 10.33], [10.381, 8.952, 8.881], [7.81, 1.194, 6.632], [5.103, 0.162, 6.668], [3.623, 8.076, 7.214], [0.115, 3.883, 9.504], [9.148, 1.737, 10.398], [5.194, 0.178, 8.276], [0.514, 9.245, 5.611], [6.644, 5.122, 7.219], [0.252, 3.848, 5.719], [9.777, 5.136, 5.958], [3.994, 0.63, 12.333], [2.16, 3.882, 12.239], [8.309, 4.967, 5.236], [3.018, 2.863, 15.09], [4.825, 8.285, 20.919], [4.826, 5.566, 20.735], [1.328, 6.821, 22.316], [1.327, 5.567, 20.735], [6.649, 1.858, 18.998], [8.484, 5.754, 18.753], [4.823, 1.565, 22.308], [6.586, 9.776, 18.961], [3.073, 0.272, 22.673], [3.126, 9.59, 19.041], [6.574, 9.403, 21.205], [-0.425, 4.158, 21.222], [1.322, 3.04, 20.926], [3.323, 8.465, 17.293], [6.571, 2.712, 22.742], [8.322, 1.565, 22.311], [8.324, 3.044, 20.93], [-0.334, 1.657, 18.82], [3.325, 2.996, 16.873], [9.043, 7.321, 15.463], [6.574, 7.967, 22.738], [1.318, 0.317, 20.721], [8.329, 5.572, 20.741], [8.321, 0.318, 20.722], [1.327, 8.287, 20.918], [2.822, 6.711, 18.115], [-0.428, 2.712, 22.744], [4.823, 0.314, 20.721], [4.108, 10.243, 13.661], [3.074, 4.155, 21.215], [1.271, 0.358, 18.459], [-0.51, 4.317, 18.947], [4.634, 5.671, 18.601], [3.076, 7.969, 22.737], [1.255, 5.505, 18.583], [6.642, 3.213, 17.503], [-0.217, 2.891, 17.084], [6.587, 4.671, 19.051], [7.942, 7.456, 17.958], [4.826, 6.819, 22.317], [1.503, 3.984, 17.26], [1.302, 9.129, 17.151], [0.885, 1.342, 16.674], [6.571, 0.271, 22.678], [3.078, 5.524, 22.69], [4.816, 9.855, 17.031], [8.448, 9.799, 17.005], [6.267, 8.655, 15.09], [3.076, 9.404, 21.201], [2.999, 1.523, 18.377], [3.097, 4.441, 19.157], [6.576, 5.524, 22.695], [5.585, 8.624, 10.052], [8.326, 8.29, 20.927], [-0.481, 9.634, 19.037], [8.389, 0.635, 18.592], [4.825, 3.039, 20.923], [-0.417, 5.525, 22.698], [1.321, 1.565, 22.309], [-0.497, 4.122, 15.291], [4.873, 0.64, 18.589], [6.636, 8.744, 17.078], [8.115, 4.903, 16.918], [-0.424, 9.406, 21.203], [-0.43, 0.27, 22.678], [8.328, 6.822, 22.323], [9.896, 8.21, 17.442], [6.574, 4.158, 21.22], [8.312, 2.157, 17.059], [3.072, 2.713, 22.738], [-0.42, 7.968, 22.737], [9.407, 5.662, 15.817], [-0.315, 6.934, 19.046], [2.175, 5.436, 14.668], [5.177, 1.962, 17.003], [0.311, 6.29, 16.828], [4.864, 4.473, 17.043], [1.134, 10.256, 14.503], [4.764, 8.737, 14.275], [5.186, 7.404, 17.733]]}, "run_times": ["melt and quench of 2 cells with the learned potential PET-MAD, 64 runs (153 atoms): 1,929 to 5,661 s each on 4 vCPUs (AMD EPYC, Intel Xeon).", "r²SCAN relaxation, 128 runs (153 atoms): 96 to 841 s each on 16 vCPUs (AMD EPYC, Intel Xeon).", "HSE06 single point, 4 runs (153 atoms): 446 to 728 s each on 16 vCPUs (AMD EPYC, Intel Xeon)."]}